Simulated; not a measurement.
{"formula": "Pb2O3", "space_group": "P2_1/c", "property": "point defect", "of": {"defect": "O vacancy", "site": ["O", "4e", 0.3677, 0.1272, 0.7621]}, "method": {"name": "HSE06 supercell at one k-point, with the atoms held where r²SCAN left them after a search in PBEsol, and corrected for its size", "program": "VASP 6.6.1, with our DFT code for the band gap and the permittivities, and pydefect 0.10.1 for the correction", "known_error": "Seven anion vacancies' levels were 0.5 eV from measured ones on average."}, "notes": ["The remaining notes are on the crystal's structure and ground state.", "The gap in r²SCAN is typically 20 to 30% too narrow, by our tests."], "caution": "Some of these results are doubtful; see the notes after them.", "structure": {"cell": {"a": 7.601, "b": 5.673, "c": 7.879, "beta": 113.02}, "sites": [["Pb", "4e", 0.0871, 0.2457, 0.1165], ["Pb", "4e", 0.3876, 0.7423, 0.8499], ["O", "4e", 0.0629, 0.0697, 0.3584], ["O", "4e", 0.1907, 0.5899, 0.551], ["O", "4e", 0.3677, 0.1272, 0.7621]], "relaxed_in": "r²SCAN", "starting_structure": "a calculated one from the Materials Project"}, "values": {"host_band_gap_eV": 2.0, "stable_charges": null, "transition_levels": [{"charges": "+2/0", "above_valence_band_eV": null, "below_conduction_band_eV": null}, {"charges": "0/-2", "above_valence_band_eV": null, "below_conduction_band_eV": null}]}, "ground_state": {"method": "r²SCAN", "program": "our DFT code", "energy_above_hull_meV_per_atom": 9, "magnetic_order": "none"}, "notes_on_the_results": {"notes": ["Charges from +2 to −2 were calculated, in a supercell of 60 atoms whose images lie 9.5 Å apart. There, at one mean-value k-point, away from Γ, VASP relaxed 17 defect structures with PBEsol, and then, with r²SCAN, the best at each charge that the defect held. A relaxation stops, often at its first step in the second functional, once it is predicted to gain under 4 meV more in the first or 8 meV in the second, and that gain is counted. One that runs out of steps may have up to 50 meV left. The size correction (after Kumagai and Oba) uses a static permittivity of 21 to 34 by axis. Of three sites it is on the one that is lowest at a charge of 0, by 0.42 and 0.95 eV in PBEsol. Its other charges were started only there, and on another site its levels may differ.", "VASP then ran HSE06 on four of the defect's structures and on the perfect cell, with the atoms held. Those are the states that were stable in r²SCAN or might become so, and the hybrid hasn't tested any other charge. The valence-band top is the perfect cell's highest level, moved by r²SCAN's step from its k-point to the true top, and the gap of 2.0 eV is HSE06's by our DFT code. These values leave out spin–orbit coupling, which narrows the ground state's gap by 0.02 eV.", "The study in r²SCAN has these doubts. At a charge of +2, but for the move of the valence-band top to HSE06's, holes are bound hardly more deeply than in the perfect crystal, if at all, and may lie on the host. So that charge isn't counted. A separate search, for the crystal's doping limits, found this defect lower, with a formation energy at the valence-band top of 8.40 eV at a charge of −4, though perhaps on another site. So a stable charge or a level may be missing or wrong here. Whether a charge more positive than 0 is stable isn't known, since that turns on an energy that this method can't give. The hybrid ran only on its structures, so a level beside a charge of +2 isn't settled here either.", "As the Fermi level rises through the gap, the defect's charge seems to go from +2 to 0, then −2. (+2/0) isn't settled, and came out 0.87 eV above the valence-band top and 1.12 eV below the conduction-band bottom. It takes more than one electron at once (negative U), and there the charge +1 lies 0.21 eV higher. (0/−2) isn't settled: at a charge of −1, its hole might trap itself in so polar a crystal, and no distortion that would trap it was calculated. Whatever that state's energy, the charges 0 and −2 cross 1.83 eV above the valence-band top and 0.17 eV below the conduction-band bottom. The charge of 0 may not be stable at all, since the state at a charge of −1 may lie lower.", "Counting from the valence-band top, the study from r²SCAN's energies, in the same gap, has (+2/0) at 0.82 eV; (0/−2) unsettled at 1.82 eV. Not all of that study's levels are settled.", "At a charge of 0, its 3 nearest Pb (at first 2.11 to 2.44 Å away) move by up to 0.2 Å outwards and 0.4 Å inwards. At a charge of −2, its 3 nearest Pb (at first 2.11 to 2.44 Å away) move by up to 0.2 Å outwards and 0.3 Å inwards. At a charge of +2, its 3 nearest Pb (at first 2.11 to 2.44 Å away) move about 0.2 Å outwards.", "The remaining notes are on the crystal's structure and ground state.", "Learned potentials relaxed some other structures of this formula and put them higher, and DFT didn't calculate them, so one may still be lower."]}, "run_times": {"this_property": ["Our DFT code, r²SCAN single point (20 atoms, 36 k-points): 13 s on 4 vCPUs (AMD EPYC).", "Our DFT code, HSE06 single point with band energies (20 atoms, 75 k-points, bands at 2 k-points): 4.9 min on 16 vCPUs (AMD EPYC).", "Our DFT code, r²SCAN single point with band energies (20 atoms, 75 k-points, bands at 4 k-points): 28 s on 4 vCPUs (AMD EPYC).", "Our DFT code, r²SCAN DFPT Γ-point phonons, permittivity and Born charges with their ground state (20 atoms, 60 k-points, further k-points of its own for the field's response): 88 s on 16 vCPUs (AMD EPYC).", "pydefect, finite-size charge corrections, 18 runs: 2 to 3 s each on 4 vCPUs, summing to 41 s.", "Its runs, timed or not, include those on the perfect crystal, and the semilocal search for the defect's structures."]}}